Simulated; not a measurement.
{"material": "amorphous SiO₂/largely crystalline HfO₂ with an oxide layer of 75% Sn and 25% Sc", "family": "dipole layers between amorphous silica and largely crystalline hafnia", "design": {"dopant": "Sc", "codopant": "Sn", "share": 75}, "added_cations_1e14_per_cm2": {"Sc": 1.81, "Sn": 5.44}, "method": "Learned potentials made this structure. NEP89 quenched the two films, and PET-MAD relaxed them, and then, with every mass set to 25 u, melted the middle of the stack at 5000 K, held it at 3200 K for 4.5 ps, cooled it to 1400 K in 9 ps and then to 100 K, and relaxed it. r²SCAN at 500 eV (PAW, Γ point, dipole correction) then relaxed it for up to 12 steps, towards 0.12 eV/Å. Atoms tagged 0 stayed where the potentials put them, and those tagged 2 moved as one body. The undoped stacks' and crystalline oxides' values were calculated beforehand in the DFT code, with the same PAW files. A threshold shift is the vacuum step of a blank, which is the same stack with a layer of HfO₂, less this stack's.", "check_against_measurements": "This method missed its check: for six elements, differences between mean shifts were 0.32 V off, where 0.25 was allowed and predicting no change gives 0.44. That supports a large change's direction, and not its size. The other quantities are unchecked. Measured with Sc alone, in other stacks: −0.05 V for a whole film of its oxide, with fixed charge taken out (Adachi et al., ECS Transactions 11(4), 157, 2007). No measured shift was compared for Sn.", "limits": "There is no silicon channel, gate metal or fixed charge, and the layer was put at the interface by hand. The potentials have no explicit long-range electrostatics. PET-MAD's energies favour large dipoles more than r²SCAN's do, so it probably exaggerates differences between layers. The slab's free faces can set its gap. The melt's height is fixed by an assumed volume for each oxide, which the added thickness mostly repeats.", "note": "This is one small glass. Its step scatters from glass to glass by 0.6 to 1.2 V, depending on the layer, so only the mean of many is a prediction. A state's shares are as the DFT code divides it among the atoms, and another division would give other shares.", "zero_of_the_shifts": "The blank only adds HfO₂ to HfO₂, which should shift nothing, yet its vacuum step lies 0.26 ± 0.05 V from that of the stack with no layer, for an unknown cause. So the zero of these shifts is unsure by about that much, and those from the blank were mostly more negative than the measured ones. This layer's mean shift is negative from the blank and positive from the stack with no layer, so the calculation doesn't show which way it moves a threshold.", "threshold_shift_of_all_cells_V": {"mean": -0.063, "standard_error": 0.071, "cells": 120, "mean_from_the_stack_with_no_layer": 0.221}, "r2SCAN": {"vacuum_step_hafnia_less_silica_eV": -2.212, "slab_gap_eV": 3.68, "highest_filled_state_shares": {"O": 0.96, "Si": 0.03, "Hf": 0.0, "Sn": 0.01, "Sc": 0.0}, "lowest_empty_state_shares": {"O": 0.57, "Si": 0.02, "Hf": 0.14, "Sn": 0.26, "Sc": 0.01}, "threshold_shift_V": 0.935, "largest_force_left_eV_per_angstrom": 0.072, "dopants": {"Sc": {"effective_coordination_number": 4.28, "oxygen_bond_angstrom": 1.993, "share_of_its_oxygens_on_Si": 0.89, "share_of_its_oxygens_on_Hf": 0.44}, "Sn": {"effective_coordination_number": 5.24, "oxygen_bond_angstrom": 2.036, "share_of_its_oxygens_on_Si": 0.4, "share_of_its_oxygens_on_Hf": 0.7}}, "Si_O_Si_bridges": 38, "oxygens_on_one_Si": 20, "O_O_bonds": 0}, "structure_from_the_learned_potentials": {"cell_angstrom": [10.5, 10.5, 29.0], "elements": "O O O O O O Si O Si Si Si O O O O O Si Si Si O O O O O O Si Si Si O O O Si O O O O Si O O O O Si O O O O Si Si O O Si Si O O Si O O O O O Si Si Si Si O O O Si O O O Si O O Hf O O Hf Hf Hf O O O Hf O O O O Hf O O O Hf O O Hf O O O O Hf O Hf O O Hf O O O O O O Hf Hf Hf O Hf Hf O O O Hf Hf O Hf O O O Hf O Hf O O O O O O O O Hf Hf O O Hf O O O O O O O O O O Sn Sc Sn Sc Sn Sn O Sn O O Sn O O", "tags": "01000110010010111010110110011101111010000110111101110000110000011010101022221112112112212212212122211122122221112211111112221112121121212122221111111111111111111111111", "positions_angstrom": [[2.609, 7.785, 8.126], [5.805, 8.658, 14.154], [5.663, 5.964, 8.343], [4.306, 8.141, 6.178], [8.296, 1.01, 6.014], [8.839, 7.493, 11.996], [9.19, 3.531, 11.28], [8.242, 5.737, 7.338], [5.286, 4.387, 8.276], [0.617, 3.663, 13.703], [10.488, 8.053, 6.292], [6.395, 3.799, 7.267], [9.33, 7.725, 14.917], [2.153, 3.563, 5.558], [4.986, 3.84, 9.766], [9.831, 0.23, 10.55], [4.625, 4.575, 14.956], [8.825, 5.439, 5.851], [1.313, 8.28, 8.95], [3.838, 4.085, 7.615], [4.752, 0.625, 10.252], [2.702, 10.035, 11.69], [0.274, 1.742, 5.847], [8.408, 4.905, 11.55], [10.439, 7.503, 19.838], [6.728, 1.001, 6.344], [0.624, 3.317, 6.092], [4.331, 10.154, 11.497], [7.717, 6.771, 9.686], [1.208, 1.881, 9.488], [6.477, 1.127, 7.972], [5.821, 0.189, 9.114], [4.688, 3.175, 14.19], [7.219, 10.37, 9.9], [7.001, 8.016, 16.629], [6.797, 8.0, 7.362], [0.958, 3.459, 9.201], [1.538, 8.068, 5.774], [9.853, 0.628, 8.042], [2.889, 5.972, 6.102], [6.051, 10.086, 5.92], [1.798, 8.666, 11.982], [1.385, 9.89, 8.997], [4.785, 4.361, 5.198], [3.752, 5.734, 11.125], [2.226, 4.302, 9.672], [3.588, 4.244, 10.586], [0.334, 0.551, 9.304], [9.567, 6.902, 5.554], [10.117, 3.846, 10.007], [8.274, 0.608, 10.885], [7.826, 6.43, 11.297], [9.976, 4.324, 5.522], [4.895, 9.647, 8.242], [7.15, 6.618, 8.155], [6.222, 2.207, 5.361], [3.288, 8.88, 15.456], [1.38, 7.923, 10.556], [7.487, 4.775, 5.088], [0.604, 3.731, 7.646], [3.409, 4.463, 6.08], [5.507, 8.925, 6.924], [6.265, 3.812, 5.647], [8.434, 7.445, 16.284], [6.444, 6.379, 12.099], [0.049, 7.833, 7.943], [10.114, 3.089, 12.565], [2.859, 7.511, 6.542], [0.972, 5.227, 13.417], [9.984, 9.557, 5.942], [8.204, 2.244, 10.98], [9.77, 0.587, 6.435], [8.864, 3.577, 21.897], [1.871, 8.828, 21.904], [7.115, 10.242, 22.383], [3.615, 1.182, 23.912], [2.041, 6.833, 18.709], [1.771, 8.549, 19.799], [1.684, 3.411, 19.813], [5.366, 2.329, 23.485], [4.164, 5.915, 14.05], [4.878, 0.49, 12.82], [3.62, 8.873, 23.863], [2.747, 7.05, 15.136], [9.354, 7.637, 17.637], [1.868, 6.106, 22.095], [7.117, 6.432, 23.907], [1.072, 6.492, 16.186], [7.116, 4.992, 22.381], [1.867, 3.578, 21.9], [1.691, 4.333, 17.995], [5.369, 3.575, 21.899], [3.616, 10.241, 22.386], [7.241, 7.529, 19.602], [8.866, 8.826, 21.901], [0.155, 6.132, 18.338], [0.118, 6.432, 23.909], [5.365, 0.854, 22.097], [7.117, 1.183, 23.907], [7.423, 2.456, 16.767], [1.799, 2.914, 16.297], [6.027, 0.2, 16.019], [8.865, 2.329, 23.482], [3.618, 3.624, 23.857], [5.585, 4.536, 18.133], [1.869, 7.577, 23.487], [1.867, 0.856, 22.096], [0.116, 1.184, 23.91], [3.618, 6.43, 23.908], [3.624, 4.275, 19.99], [8.945, 4.733, 18.181], [7.4, 2.303, 19.396], [0.116, 10.243, 22.385], [3.617, 4.992, 22.381], [8.733, 8.767, 19.641], [8.801, 10.422, 18.276], [5.597, 3.373, 19.773], [6.542, 10.454, 14.093], [10.352, 2.301, 19.767], [4.207, 6.909, 16.649], [5.148, 1.595, 18.779], [5.367, 7.578, 23.483], [1.867, 2.329, 23.485], [0.116, 8.874, 23.86], [5.534, 8.506, 19.828], [3.574, 9.741, 20.189], [0.148, 4.849, 20.186], [8.866, 0.853, 22.095], [3.707, 5.644, 18.15], [5.365, 8.826, 21.898], [6.967, 0.921, 17.862], [5.048, 9.509, 18.042], [5.367, 6.104, 22.092], [4.445, 6.922, 19.464], [7.114, 8.875, 23.857], [2.23, 1.613, 19.306], [7.117, 3.626, 23.859], [7.068, 10.004, 20.237], [0.114, 3.625, 23.856], [0.116, 4.993, 22.382], [8.867, 7.578, 23.486], [8.867, 6.105, 22.095], [0.168, 9.972, 20.238], [8.827, 3.624, 19.836], [10.465, 3.83, 15.216], [6.077, 4.943, 15.481], [8.369, 10.075, 14.702], [7.093, 4.644, 20.359], [3.323, 3.082, 11.654], [3.149, 1.563, 16.677], [1.81, 2.62, 14.144], [0.564, 9.11, 12.908], [1.757, 9.772, 18.182], [0.373, 1.808, 17.01], [9.154, 8.96, 13.276], [10.238, 5.837, 14.871], [3.527, 0.45, 18.307], [3.536, 2.051, 13.19], [7.295, 4.417, 16.905], [4.626, 6.989, 12.319], [4.946, 8.687, 11.33], [0.238, 0.698, 18.587], [7.921, 10.436, 12.324], [2.732, 7.697, 12.953], [5.19, 8.696, 16.141], [3.371, 4.562, 16.054], [8.444, 5.812, 15.981]]}, "structure_after_r2SCAN": {"cell_angstrom": [10.5, 10.5, 29.0], "elements": "O O O O O O Si O Si Si Si O O O O O Si Si Si O O O O O O Si Si Si O O O Si O O O O Si O O O O Si O O O O Si Si O O Si Si O O Si O O O O O Si Si Si Si O O O Si O O O Si O O Hf O O Hf Hf Hf O O O Hf O O O O Hf O O O Hf O O Hf O O O O Hf O Hf O O Hf O O O O O O Hf Hf Hf O Hf Hf O O O Hf Hf O Hf O O O Hf O Hf O O O O O O O O Hf Hf O O Hf O O O O O O O O O O Sn Sc Sn Sc Sn Sn O Sn O O Sn O O", "tags": "01000110010010111010110110011101111010000110111101110000110000011010101022221112112112212212212122211122122221112211111112221112121121212122221111111111111111111111111", "positions_angstrom": [[2.609, 7.785, 8.126], [5.621, 8.449, 13.974], [5.663, 5.964, 8.343], [4.306, 8.141, 6.178], [8.296, 1.01, 6.014], [8.86, 7.361, 12.024], [9.116, 3.461, 11.19], [8.242, 5.737, 7.338], [5.286, 4.387, 8.276], [0.532, 3.521, 13.571], [10.488, 8.053, 6.292], [6.395, 3.799, 7.267], [9.203, 7.596, 14.822], [2.153, 3.563, 5.558], [4.979, 3.836, 9.763], [9.808, 0.161, 10.528], [4.491, 4.444, 14.85], [8.825, 5.439, 5.851], [1.306, 8.281, 8.931], [3.838, 4.085, 7.615], [4.71, 0.631, 10.214], [2.635, 10.007, 11.647], [0.274, 1.742, 5.847], [8.321, 4.811, 11.539], [10.282, 7.214, 19.678], [6.728, 1.001, 6.344], [0.624, 3.317, 6.092], [4.259, 10.109, 11.402], [7.72, 6.743, 9.689], [1.165, 1.883, 9.53], [6.477, 1.127, 7.972], [5.803, 0.191, 9.096], [4.619, 3.026, 14.137], [7.178, 10.295, 9.877], [6.853, 7.827, 16.472], [6.797, 8.0, 7.362], [0.932, 3.461, 9.202], [1.538, 8.068, 5.774], [9.853, 0.628, 8.042], [2.889, 5.972, 6.102], [6.051, 10.086, 5.92], [1.737, 8.633, 11.947], [1.396, 9.894, 8.988], [4.785, 4.361, 5.198], [3.764, 5.766, 11.069], [2.198, 4.312, 9.665], [3.574, 4.269, 10.559], [0.326, 0.536, 9.303], [9.567, 6.902, 5.554], [10.061, 3.856, 9.959], [8.247, 0.542, 10.833], [7.802, 6.359, 11.284], [9.976, 4.324, 5.522], [4.895, 9.647, 8.242], [7.15, 6.618, 8.155], [6.222, 2.207, 5.361], [3.134, 8.72, 15.372], [1.314, 7.905, 10.53], [7.487, 4.775, 5.088], [0.604, 3.731, 7.646], [3.409, 4.463, 6.08], [5.507, 8.925, 6.924], [6.265, 3.812, 5.647], [8.291, 7.254, 16.148], [6.429, 6.369, 12.096], [0.049, 7.833, 7.943], [10.029, 2.94, 12.449], [2.859, 7.511, 6.542], [0.896, 5.081, 13.282], [9.984, 9.557, 5.942], [8.143, 2.174, 10.856], [9.77, 0.587, 6.435], [8.691, 3.244, 21.717], [1.698, 8.495, 21.724], [6.942, 9.908, 22.202], [3.442, 0.849, 23.731], [1.872, 6.569, 18.531], [1.618, 8.279, 19.616], [1.517, 3.131, 19.634], [5.193, 1.996, 23.305], [4.027, 5.781, 13.952], [4.814, 0.407, 12.744], [3.447, 8.54, 23.682], [2.577, 6.898, 14.996], [9.187, 7.417, 17.515], [1.694, 5.773, 21.914], [6.944, 6.099, 23.726], [0.893, 6.311, 15.998], [6.943, 4.658, 22.2], [1.694, 3.245, 21.719], [1.513, 4.08, 17.829], [5.196, 3.242, 21.718], [3.443, 9.908, 22.205], [7.065, 7.255, 19.386], [8.693, 8.493, 21.72], [-0.007, 5.876, 18.159], [-0.055, 6.099, 23.728], [5.192, 0.521, 21.916], [6.944, 0.85, 23.726], [7.272, 2.25, 16.578], [1.628, 2.704, 16.145], [5.844, -0.016, 15.874], [8.692, 1.996, 23.302], [3.445, 3.291, 23.676], [5.434, 4.287, 17.97], [1.696, 7.244, 23.306], [1.694, 0.523, 21.916], [-0.057, 0.851, 23.729], [3.445, 6.097, 23.727], [3.456, 3.995, 19.816], [8.782, 4.472, 18.011], [7.239, 2.033, 19.206], [-0.057, 9.91, 22.204], [3.444, 4.658, 22.2], [8.569, 8.475, 19.446], [8.638, 10.171, 18.09], [5.426, 3.097, 19.585], [6.402, 10.264, 13.977], [10.187, 2.016, 19.575], [4.033, 6.714, 16.53], [4.989, 1.331, 18.58], [5.194, 7.245, 23.302], [1.694, 1.996, 23.304], [-0.057, 8.541, 23.68], [5.364, 8.24, 19.646], [3.396, 9.467, 20.02], [-0.023, 4.551, 20.018], [8.693, 0.52, 21.914], [3.54, 5.397, 17.988], [5.192, 8.493, 21.717], [6.824, 0.699, 17.668], [4.869, 9.257, 17.881], [5.194, 5.77, 21.912], [4.258, 6.665, 19.33], [6.941, 8.542, 23.676], [2.074, 1.344, 19.118], [6.944, 3.292, 23.678], [6.91, 9.715, 20.062], [-0.06, 3.292, 23.675], [-0.057, 4.66, 22.201], [8.694, 7.245, 23.305], [8.694, 5.772, 21.914], [0.004, 9.687, 20.048], [8.665, 3.343, 19.658], [10.34, 3.697, 15.064], [5.94, 4.864, 15.374], [8.215, 9.923, 14.657], [6.929, 4.347, 20.182], [3.293, 3.107, 11.627], [2.997, 1.362, 16.502], [1.71, 2.472, 14.016], [0.513, 9.083, 12.891], [1.592, 9.505, 17.989], [0.218, 1.556, 16.823], [9.107, 8.902, 13.23], [10.063, 5.705, 14.634], [3.357, 0.197, 18.088], [3.46, 1.965, 13.079], [7.154, 4.214, 16.736], [4.615, 6.992, 12.317], [4.859, 8.646, 11.222], [0.071, 0.422, 18.386], [7.889, 10.366, 12.278], [2.654, 7.637, 12.894], [5.032, 8.462, 15.986], [3.232, 4.378, 15.942], [8.331, 5.624, 15.834]]}, "run_times": ["melt and quench of 2 cells with the learned potential PET-MAD, 64 runs (167 atoms): 2,119 to 5,516 s each on 4 vCPUs (AMD EPYC, Intel Xeon).", "r²SCAN relaxation, 127 runs (167 atoms): 116 to 1,240 s each on 16 vCPUs (AMD EPYC, Intel Xeon).", "HSE06 single point, 4 runs (167 atoms): 439 to 842 s each on 16 vCPUs (AMD EPYC, Intel Xeon)."]}